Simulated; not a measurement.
{"formula": "Ca11Si9As16", "space_group": "P1", "property": "orbital make-up of the electronic states", "method": {"name": "r²SCAN, with Löwdin's projections of the states", "program": "our DFT code", "known_error": "In our tests on 61 crystals, our DFT code and VASP agreed within 0.05 eV on a centre and 1 point on a share nine times in ten, but another choice of orbitals often changes a share by 10 to 60% of itself, and typically moves a centre by 0.1 eV, or by 0.3 for an early metal's d and 0.7 for a metal's p."}, "notes": ["Our DFT code projects the states on free atoms' orbitals, made orthogonal by Löwdin's method, and our own script averages over energy, so counts and shares are approximate.", "A shell's centre is the mean energy of the middle 80% of its filled states, over all its element's atoms, and its marks are the means around their 10% and 90% points. Its count includes its share of the bonds, so a formally empty shell has one too.", "Energies are from the valence-band top, and states are counted down to −17 eV. A shell may have gaps between its marks, so its centre is a mean and needn't be a level. Weight in a distant band can pull a mark far out, and the centre too.", "The shares of the highest filled and the lowest empty state are means over any states that are degenerate with them. Those within 0.3 eV can differ, since a flatter band nearby can outweigh that state.", "The rest of the states lies in shells that aren't named, such as most elements' outer s, or in no orbital, as between the atoms. Most metals' empty p shells aren't projected on, so their neighbours' counts and shares take in part of that weight.", "The empty d shell of Ca is projected on for the shares, and not for the counts.", "The d shell of Ca is wide enough to take in part of the neighbours' states, so its weight in the filled states can be too high."], "caution": "The crystal's structure or ground state is in some doubt; see the notes after the results.", "structure": {"cell": {"a": 7.119, "b": 7.287, "c": 17.576, "alpha": 90.28, "beta": 89.71, "gamma": 111.42}, "sites": [["Ca", "1a", 0, 0, 0], ["Ca", "1a", -0.002, 0.9667, 0.2577], ["Ca", "1a", 0.4799, 0.5253, 0.7551], ["Ca", "1a", 0.479, 0.4906, 0.5049], ["Ca", "1a", 0.4856, 0.4838, -0.0008], ["Ca", "1a", 0.4926, 0.0066, 0.8795], ["Ca", "1a", 0.4966, 0.0033, 0.3809], ["Ca", "1a", 0.4995, 0.965, 0.1242], ["Ca", "1a", 0.9761, 0.4883, 0.8782], ["Ca", "1a", 0.9818, 0.4852, 0.3825], ["Ca", "1a", 0.9921, 0.0161, 0.5017], ["Si", "1a", 0.0163, 0.9585, 0.8087], ["Si", "1a", 0.0665, 0.4316, 0.1811], ["Si", "1a", 0.4155, 0.0715, 0.6808], ["Si", "1a", 0.4571, 0.5349, 0.3124], ["Si", "1a", 0.5308, 0.971, 0.57], ["Si", "1a", 0.5665, 0.4316, 0.2006], ["Si", "1a", 0.9154, 0.0759, 0.6997], ["Si", "1a", 0.9581, 0.5338, 0.0695], ["Si", "1a", 0.9911, 0.5994, 0.6212], ["As", "1a", 0.202, 0.7807, 0.7432], ["As", "1a", 0.2224, 0.26, 0.6373], ["As", "1a", 0.2324, 0.7518, 0.5124], ["As", "1a", 0.232, 0.2409, 0.872], ["As", "1a", 0.2363, 0.7366, 0.0009], ["As", "1a", 0.2448, 0.2507, 0.3741], ["As", "1a", 0.2588, 0.2427, 0.1381], ["As", "1a", 0.2628, 0.7085, 0.255], ["As", "1a", 0.725, 0.7875, 0.6295], ["As", "1a", 0.7189, 0.2535, 0.7451], ["As", "1a", 0.7314, 0.7403, 0.3815], ["As", "1a", 0.7405, 0.7539, 0.8782], ["As", "1a", 0.7348, 0.2501, 0.5071], ["As", "1a", 0.7467, 0.2477, 0.0082], ["As", "1a", 0.7578, 0.2435, 0.2438], ["As", "1a", 0.7641, 0.708, 0.1278]], "relaxed_in": "r²SCAN", "starting_structure": "a calculated one from the Materials Project"}, "values": {"filled_shells": {"Si 3p": {"electrons_per_atom": 2.5, "centre_eV": null, "lower_mark_eV": null, "upper_mark_eV": -1.8}, "As 4s": {"electrons_per_atom": 1.7, "centre_eV": -10.52, "lower_mark_eV": -12.3, "upper_mark_eV": -5.7}, "As 4p": {"electrons_per_atom": 4.3, "centre_eV": -2.38, "lower_mark_eV": -5.4, "upper_mark_eV": -0.9}}, "shares_within_0.3_eV_of_the_valence_band_top_percent": {"As 4p": 54, "Ca 3d": 13, "Si 3p": 10, "As 4s": 1, "the rest": 22}, "shares_within_0.3_eV_of_the_conduction_band_bottom_percent": {"Ca 3d": 38, "Si 3p": 22, "As 4p": 18, "As 4s": 3, "the rest": 18}, "shares_of_the_highest_filled_state_percent": {"As 4p": 51, "Ca 3d": 15, "Si 3p": 8, "As 4s": 1, "the rest": 25}, "shares_of_the_lowest_empty_state_percent": {"Ca 3d": 44, "As 4p": 20, "Si 3p": 15, "As 4s": 2, "the rest": 19}}, "ground_state": {"method": "r²SCAN", "program": "our DFT code", "energy_above_hull_meV_per_atom": 53, "magnetic_order": "none"}, "notes_on_the_results": {"notes": ["Part of Si 3p lies far down, among the s bands, which pull its lower mark down to −11.1 eV, and can pull its centre too, which comes out at −4.83 eV, so neither is given as a value.", "The remaining notes are on the crystal's structure and ground state.", "The crystal's relaxation moved far from the starting structure.", "At its size, the gap in r²SCAN is typically 20 to 40% too narrow, by our tests, and can be under half the real one."]}, "run_times": {"this_property": ["Our DFT code, r²SCAN single point with density of states, 2 runs (36 atoms, 75 k-points, 288-point k-mesh for the density of states): 10 to 27 min each on 16 vCPUs.", "Of these, the runs added for the analysis of the shells (methods run: r²SCAN) used 2.8 vCPU-hours.", "Of these, the runs added for the analysis of the band edges (methods run: r²SCAN) used 7.2 vCPU-hours.", "A calculation may also rest on runs that weren't added for it."]}}